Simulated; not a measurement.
{"formula": "Mg8CuGa2", "space_group": "C2/m", "property": "plasma frequency and Fermi velocity", "method": {"name": "r²SCAN", "program": "The DFT code and BoltzTraP2 26.3.1", "known_error": "In our tests on 28 metals, its plasma frequencies missed the measured ones by 13% in the median and were mostly too high, most of all in the magnets Fe and FeSn, at 1.7 and 2.6 times the measured."}, "notes": ["BoltzTraP2 interpolated the bands from 2071 irreducible k-points. The sums over the Fermi surface are at 300 K, without spin–orbit coupling. The plasma frequency is Drude's, unscreened. All electrons are taken to have one mean free path λ, which isn't calculated. Correlations that make electrons heavier are left out."], "structure": {"cell": {"a": 15.579, "b": 4.573, "c": 6.604, "beta": 112.73}, "sites": [["Mg", "4i", 0.0968, 0, 0.4346], ["Mg", "4i", 0.1608, 0, 0.9345], ["Mg", "4i", 0.3092, 0, 0.7285], ["Mg", "4i", 0.4786, 0, 0.2096], ["Cu", "2a", 0, 0, 0], ["Ga", "4i", 0.3212, 0, 0.3193]], "relaxed_in": "r²SCAN", "starting_structure": "a calculated one from the Alexandria database"}, "values": {"plasma_frequency_eV": 5.3, "rms_fermi_velocity_1e5_m_per_s": 8.21, "resistivity_times_mean_free_path_1e-16_ohm_m2": 15.0, "lowest_plasma_frequency_eV": 5.03, "highest_plasma_frequency_eV": 5.61, "resistivity_times_mean_free_path_along_best_axis_1e-16_ohm_m2": 13.8, "resistivity_times_mean_free_path_along_worst_axis_1e-16_ohm_m2": 15.9}, "ground_state": {"method": "r²SCAN", "program": "dft", "energy_above_hull_meV_per_atom": 45, "magnetic_order": "none"}, "notes_on_the_results": {"notes": ["The plasma frequency is 5.61 eV at 6° from the normal to the bc plane, 5.25 along b and 5.03 at 6° from c, with a root mean square of 5.30. On their own k-mesh, these sums have 0.31 states per eV and atom at the Fermi level.", "The resistivity times λ is 13.8 × 10⁻¹⁶ Ω m² at 7° from the normal to the bc plane, 15.6 along b and 15.9 at 7° from c, with a harmonic mean of 15.0."]}, "run_times": {"this_property": ["r²SCAN single point with band energies, 8 runs (11 atoms, 192 k-points): from 10 s (bands at 102 k-points) to 28 s (bands at 1,035 k-points) on 16 vCPUs (AMD EPYC), summing to 2.2 min.", "BoltzTraP2, band interpolation and Boltzmann transport, 4 runs (11 atoms, 7 bands): from 10 s (102 irreducible k-points) to 26 s (2,071 irreducible k-points) on 4 vCPUs (AMD EPYC), summing to 59 s.", "Together these used 40 vCPU-minutes."]}}